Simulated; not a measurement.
{"formula": "YAgO2", "space_group": "P6_3/mmc", "property": "elastic stiffness", "method": {"name": "r²SCAN, from the stresses under strains of about 1% with the atoms relaxed, at 0 K", "program": "dft", "known_error": "In our tests of r²SCAN on semiconductors and insulators without moments, the bulk modulus was typically 6% from the measured one (167 crystals), and the shear modulus 4%, mostly too high (57)."}, "notes": ["The constants are the independent ones, in Voigt's notation, with x along a and y in the plane of a and b.", "The first three moduli are a polycrystal's, as Hill's means of Reuss's and Voigt's bounds, and they give the sound speeds and the Debye temperature. The hydrostatic bulk modulus is a single crystal's, in the limit of zero pressure. The minimum conductivity is Cahill's estimate of what vibrations alone would carry in the same solid fully disordered, at high temperature, and isn't the crystal's.", "An elastically stable crystal can still have unstable vibrations.", "The remaining notes are on the crystal's structure and ground state.", "r²SCAN puts Cu's and Ag's filled d levels too high, so such a compound's gap is typically 0.8 to 1.5 eV too narrow, and can close."], "caution": "Some of these results are doubtful; see the notes after them.", "values": {"bulk_modulus_GPa": 116, "shear_modulus_GPa": 30.5, "young_modulus_GPa": 84.2, "poisson_ratio": 0.38, "elastically_stable": true, "elastic_constants_GPa": {"C11": 179, "C12": 62.8, "C13": 78.7, "C33": 265, "C44": 9.2}, "density_g_per_cm3": 5.76, "hydrostatic_bulk_modulus_GPa": 113, "bulk_modulus_bounds_GPa": [113, 118], "shear_modulus_bounds_GPa": [18.9, 42.2], "universal_anisotropy_index": 6.2, "bulk_over_shear_modulus": 3.79, "young_moduli_along_x_y_z_GPa": [146, 146, 214], "linear_compressibilities_along_x_y_z_per_TPa": [3.6, 3.6, 1.64], "longitudinal_sound_speed_km_per_s": 5.21, "transverse_sound_speed_km_per_s": 2.3, "mean_sound_speed_km_per_s": 2.6, "debye_temperature_K": 304, "minimum_lattice_thermal_conductivity_W_per_m_K": 0.84}, "structure": {"cell": {"a": 3.504, "c": 12.408}, "sites": [["Ag", "2c", "1/3", "2/3", 0.25], ["Y", "2a", 0, 0, 0], ["O", "4f", "1/3", "2/3", 0.0841]], "relaxed_in": "r²SCAN", "starting_structure": "a calculated one from the Materials Project"}, "ground_state": {"method": "r²SCAN", "program": "dft", "energy_above_hull_meV_per_atom": 0, "magnetic_order": "none"}, "notes_on_the_results": {"notes": ["The crystal is so anisotropic that its polycrystal's shear modulus, and what follows from that, is only a rough guide."]}, "run_times": {"this_property": ["r²SCAN relaxation in a fixed cell for the elastic constants, 5 runs (8 atoms, 192 k-points): from 4 s (2 steps) to 25 s (4 steps) on 4 vCPUs, summing to 56 s."]}}